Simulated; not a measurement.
{"formula": "Cu3TaTe4", "space_group": "P-43m", "property": "point defect", "of": {"defect": "Sb on Te's site"}, "method": {"name": "HSE06 supercell at one k-point, with the atoms held where r²SCAN+rVV10 left them after a search in PBEsol, and corrected for its size", "program": "VASP 6.6.1, with our DFT code for the band gap and the permittivities, and pydefect 0.10.1 for the correction", "known_error": "Only two deep acceptors' levels were checked, which were 0.06 and 0.13 eV deeper than measured."}, "notes": ["Charges from +1 to −1 were calculated, in a supercell of 48 atoms whose images lie 10.2 Å apart. There, at one mean-value k-point, away from Γ, VASP relaxed nine defect structures with PBEsol, and then, with r²SCAN+rVV10, the best at each charge that the defect held. A relaxation stops, often at its first step in the second functional, once it is predicted to gain under 4 meV more in the first or 8 meV in the second, and that gain is counted. One that runs out of steps may have up to 50 meV left. The size correction (after Kumagai and Oba) uses a static permittivity of 9.2.", "Only the nearest neighbours are listed, so longer bonds may be left out.", "The remaining notes are on the crystal's structure and ground state.", "r²SCAN+rVV10 puts Cu's and Ag's filled d levels too high, so such a compound's gap is typically 0.6 to 1.1 eV too narrow, and can close."], "caution": "Some of these results are doubtful; see the notes after them.", "structure": {"cell": {"a": 5.903}, "sites": [["Cu", "3c", 0, 0.5, 0.5], ["Ta", "1b", 0.5, 0.5, 0.5], ["Te", "4e", 0.2409, 0.2409, 0.2409]], "relaxed_in": "r²SCAN+rVV10", "starting_structure": "a calculated one from the Materials Project"}, "values": {"host_band_gap_eV": 1.72, "stable_charges": [0, -1], "transition_levels": [{"charges": "0/-1", "above_valence_band_eV": null, "below_conduction_band_eV": null}]}, "ground_state": {"method": "r²SCAN+rVV10", "program": "our DFT code", "energy_above_hull_meV_per_atom": 0, "magnetic_order": "none"}, "notes_on_the_results": {"notes": ["VASP then ran HSE06 on three of the defect's structures and on the perfect cell, with the atoms held. Those are the states that were stable in r²SCAN or might become so, and the hybrid hasn't tested any other charge. The valence-band top is the perfect cell's highest level, moved by r²SCAN's step from its k-point to the true top, and the gap of 1.7 eV is HSE06's by our DFT code. These values leave out spin–orbit coupling, which narrows the ground state's gap by 0.09 eV.", "A carrier is widely spread in the hybrid. In so small a cell its exchange with itself and the size correction then make its level too deep, so that isn't settled. In our tests such acceptors came out 0.15 to 0.35 eV deeper than measured.", "A charge of +1 isn't counted, since its last carriers are probably the band's own, which only so small a cell holds near the defect.", "As the Fermi level rises through the gap, the defect's charge seems to go from +1 to 0, then −1. (+1/0) isn't settled, and came out 0.03 eV above the valence-band top and 1.69 eV below the conduction-band bottom. (0/−1) isn't settled, and came out 0.47 eV above the valence-band top and 1.25 eV below the conduction-band bottom.", "Counting from the valence-band top, the study from r²SCAN+rVV10's energies, in the same gap, has (0/−1) at 0.27 eV.", "At a charge of −1, it has 3 Cu at 2.57 Å and 1 Ta at 2.67 Å, where Te had 3 Cu at 2.59 Å and 1 Ta at 2.65 Å. At a charge of 0, with one unpaired electron, it has 3 Cu at 2.55 to 2.62 Å and 1 Ta at 2.69 Å, where Te had 3 Cu at 2.59 Å and 1 Ta at 2.65 Å. At a charge of +1, it has 3 Cu at 2.53 to 2.65 Å and 1 Ta at 2.70 Å, where Te had 3 Cu at 2.59 Å and 1 Ta at 2.65 Å.", "At a charge of +1 a carrier has a wide orbital, which in so small a cell gains up to 0.11 eV too much by exchange with itself, so it may be bound that much less."]}, "run_times": {"this_property": ["Our DFT code, r²SCAN single point, 2 runs (8 atoms): 6 s (54 k-points) and 14 s (256 k-points) on 4 vCPUs.", "Our DFT code, r²SCAN single point with band energies, 3 runs (8 atoms): from 7 s (5×5×5 k-mesh, bands at 4 k-points) to 19 s (54 k-points, bands at 29 k-points) on 4 vCPUs, summing to 38 s.", "Our DFT code, HSE06 single point with band energies (8 atoms, 5×5×5 k-mesh, bands at 6 k-points): 1.9 min on 16 vCPUs (Intel Xeon).", "Our DFT code, r²SCAN DFPT Γ-point phonons, permittivity and Born charges with their ground state (8 atoms, 5×5×5 k-mesh, further k-points of its own for the field's response): 22 s on 16 vCPUs (AMD EPYC).", "pydefect, finite-size charge corrections, 12 runs: 2 to 3 s each on 4 vCPUs, summing to 26 s.", "Its runs, timed or not, include those on the perfect crystal, and the semilocal search for the defect's structures."]}}